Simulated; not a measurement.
{"formula": "Li2RuF6", "space_group": "P4_2/mnm", "property": "a calculation that gave no result", "of": {"calculation": "magnetocrystalline anisotropy", "settings": {"functional": "r2SCAN", "self-consistent": false}}, "method": {"name": "magnetocrystalline anisotropy, for the crystal as relaxed in r²SCAN", "program": "dft"}, "notes": ["The remaining notes are on the crystal's structure and ground state.", "r²SCAN can choose the wrong magnetic order, or give one to a crystal that really has none."], "caution": "The crystal's structure or ground state is in some doubt; see the notes after the results.", "structure": {"cell": {"a": 4.601, "c": 9.136}, "sites": [["Li", "4e", 0, 0, 0.3317], ["Ru", "2a", 0, 0, 0], ["F", "4f", 0.2907, 0.2907, 0], ["F", "8j", 0.3039, 0.3039, 0.3392]], "relaxed_in": "r²SCAN", "starting_structure": "a calculated one from the Materials Project"}, "ground_state": {"method": "r²SCAN", "program": "dft", "energy_above_hull_meV_per_atom": 0, "magnetic_order": "antiferromagnetic"}, "notes_on_the_results": {"notes": ["The anisotropy is not settled, since the spins' response to spin–orbit coupling could not be solved in second variation. Self-consistent runs, which don't need that response, weren't made.", "The remaining notes are on the crystal's structure and ground state.", "Without a U, the gap in r²SCAN of a compound with moments on an open d shell can be several times too narrow.", "The ground state leaves out spin–orbit coupling, which is strong on Ru, and can change or remove the moments, and with them the order and any gap."]}, "run_times": {"this_calculation": ["r²SCAN single point with force-theorem magnetic anisotropy, stopped by an error (36 atoms, 48 k-points, spin-polarised): 58 s on 16 vCPUs (AMD EPYC).", "r²SCAN single point (36 atoms, 48 k-points, spin-polarised): 19 s on 16 vCPUs (AMD EPYC).", "pymatgen, Ewald sums of magnetic dipoles: 1 s on 4 vCPUs (Intel Xeon).", "Together these used 21 vCPU-minutes."]}}